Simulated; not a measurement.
{"formula": "InAs", "space_group": "F-43m", "property": "the gap and the moments in HISS, a hybrid with two range separations", "method": {"name": "a middle-range hybrid, starting from the crystal as relaxed in r²SCAN+rVV10", "program": "dft", "run_in": "HISS", "in_general": "HISS has exact exchange only at middle range (Lucero et al., 2012). Spin–orbit coupling and zero-point motion are left out. Allowing for those, in our tests it usually beat HSE06 in main-group semiconductors above 1.5 eV (tetrahedral ones mostly within 0.3), copper and silver halides, and wide-gap ionic crystals, though there it stays too narrow. Narrower gaps were too wide, and transition-metal oxides' by up to 3 eV. The DFT code gives the levels and the moments, and our own scripts find the band edges among them.", "caveats": ["The authors of HISS fitted its three parameters partly to the band gaps of a small set of solids, and this crystal may have been among them."]}, "notes": ["The DFT code calculated the crystal as relaxed in r²SCAN+rVV10, with no atom moved, in HISS, which has exact exchange only at middle range, on PBE: at most 36%, where two electrons are 0.8 Å apart, and none where they meet or are far apart."], "structure": {"cell": {"a": 6.083}, "sites": [["In", "4a", 0, 0, 0], ["As", "4c", 0.25, 0.25, 0.25]], "relaxed_in": "r²SCAN+rVV10", "starting_structure": "a measured one from the Crystallography Open Database"}, "values": {"band_gap_by_HISS_in_eV": 0.74, "excess_of_the_least_direct_gap_over_the_band_gap_by_HISS_in_eV": 0}, "notes_on_the_results": {"notes": ["Band gap (HISS): 0.74 eV, direct, at Γ. r²SCAN+rVV10's own gap is 0.13 eV, and direct."]}, "run_times": {"this_calculation": ["HISS single point with band energies, 2 runs (2 atoms, 7×7×7 k-mesh): 15 s (bands at 1 k-point) and 65 s (bands at 2 k-points) on 16 vCPUs (Intel Xeon)."]}}